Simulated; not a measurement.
{"series": "Ions by the loss of Cl from ZrCl2(OH)ₙ, in the gas", "what_changes": "the number of OH ligands, n", "about": "These values are gathered from the members' own records, and the series may have further members that aren't given here. A pair of members is compared in the methods that have both. The methods disagree on it if two put it in opposite orders, each by more than any stated margin, and it's otherwise too close to tell if one is within that margin. Signs are counted likewise. A percentage is null where the mean size is within the margin. Agreement between methods doesn't show that they're right.", "quantities": [{"quantity": "the threshold at 0 K of dissociative attachment, with the electron on what is lost, in eV", "methods_and_checks": ["A threshold is the least energy that an electron has to bring for the parts at rest, with no barrier or resonance calculated, and a negative one means that the step gives out energy. Single points in PySCF, in a triple-zeta basis with diffuse functions (quadruple zeta for CCSD(T)), on ωB97X-D3(BJ) structures, with a shared spin–orbit shift and, unless the value is vertical, zero-point energy. A member may never have been made. Each ion has the lowest form that any start reached. Other isomers weren't searched for, and may lie lower. Thresholds of attachment aren't checked against measurements."], "members": [{"member": "e⁻ + ZrCl2 → ZrCl + Cl⁻", "note": "The doublet of ZrCl lies too close to its quartet to be sure of its spin.", "ωB97M-V": 1.77, "PBE0-D3(BJ)": 1.74, "r²SCAN-D4": 1.72, "B2GP-PLYP-D3(BJ)": 1.94, "CCSD(T)": 1.92}, {"member": "e⁻ + ZrCl2(OH) → ZrCl(OH) + Cl⁻", "note": "The singlet of ZrCl(OH) lies too close to its triplet to be sure of its spin.", "ωB97M-V": 1.81, "PBE0-D3(BJ)": 1.78, "r²SCAN-D4": 1.8, "B2GP-PLYP-D3(BJ)": 1.87, "CCSD(T)": 1.85}, {"member": "e⁻ + ZrCl2(OH)2 → ZrCl(OH)2 + Cl⁻", "ωB97M-V": 1.46, "PBE0-D3(BJ)": 1.49, "r²SCAN-D4": 1.5, "B2GP-PLYP-D3(BJ)": 1.57, "CCSD(T)": 1.52}], "agreement": {"margin": 0.05, "all methods": {"on_each_member's_sign": {"agree": 3, "disagree": 0}, "on_each_pair's_order": {"agree": 2, "disagree": 1}}, "PBE0-D3(BJ) against ωB97M-V": {"on_each_member's_sign": {"agree": 3, "disagree": 0}, "on_each_pair's_order": {"agree": 2, "disagree": 0, "too_close_to_tell": 1}, "mean_difference": -0.01, "mean_absolute_difference_as_percent_of_the_mean_size": 1.8, "mean_absolute_difference_in_changes_between_members_as_percent_of_their_mean_size": 17.1}, "r²SCAN-D4 against ωB97M-V": {"on_each_member's_sign": {"agree": 3, "disagree": 0}, "on_each_pair's_order": {"agree": 2, "disagree": 0, "too_close_to_tell": 1}, "mean_difference": -0.00667, "mean_absolute_difference_as_percent_of_the_mean_size": 2.0, "mean_absolute_difference_in_changes_between_members_as_percent_of_their_mean_size": 25.7}, "B2GP-PLYP-D3(BJ) against ωB97M-V": {"on_each_member's_sign": {"agree": 3, "disagree": 0}, "on_each_pair's_order": {"agree": 2, "disagree": 0, "too_close_to_tell": 1}, "mean_difference": 0.113, "mean_absolute_difference_as_percent_of_the_mean_size": 6.7, "mean_absolute_difference_in_changes_between_members_as_percent_of_their_mean_size": 31.4}, "CCSD(T) against ωB97M-V": {"on_each_member's_sign": {"agree": 3, "disagree": 0}, "on_each_pair's_order": {"agree": 2, "disagree": 0, "too_close_to_tell": 1}, "mean_difference": 0.0833, "mean_absolute_difference_as_percent_of_the_mean_size": 5.0, "mean_absolute_difference_in_changes_between_members_as_percent_of_their_mean_size": 31.4}}}, {"quantity": "the threshold at 0 K of dissociative ionisation, in eV", "methods_and_checks": ["A threshold is the least energy that an electron has to bring for the parts at rest, with no barrier or resonance calculated, and a negative one means that the step gives out energy. Single points in PySCF, in a triple-zeta basis with diffuse functions (quadruple zeta for CCSD(T)), on ωB97X-D3(BJ) structures, with a shared spin–orbit shift and, unless the value is vertical, zero-point energy. A member may never have been made. Each ion has the lowest form that any start reached. Other isomers weren't searched for, and may lie lower. The check that follows covers only the members that are marked as within it. On 16 measured thresholds of dissociative ionisation (of halomethanes, three hydrides and three carbonyls), ωB97M-V is off by a mean of 0.25 eV (2.1%), which passes the limit of 3% that was set beforehand, as do its trends."], "members": [{"member": "e⁻ + ZrCl2 → ZrCl⁺ + Cl + 2 e⁻", "ωB97M-V": 11.88, "PBE0-D3(BJ)": 11.89, "r²SCAN-D4": 11.95, "B2GP-PLYP-D3(BJ)": 11.9, "CCSD(T)": 11.92}, {"member": "e⁻ + ZrCl2(OH) → ZrCl(OH)⁺ + Cl + 2 e⁻", "ωB97M-V": 12.03, "PBE0-D3(BJ)": 11.99, "r²SCAN-D4": 12.04, "B2GP-PLYP-D3(BJ)": 12.08, "CCSD(T)": 12.1}, {"member": "e⁻ + ZrCl2(OH)2 → ZrCl(OH)2⁺ + Cl + 2 e⁻", "ωB97M-V": 11.92, "PBE0-D3(BJ)": 11.86, "r²SCAN-D4": 11.91, "B2GP-PLYP-D3(BJ)": 11.95, "CCSD(T)": 11.96}], "agreement": {"margin": 0.05, "all methods": {"on_each_member's_sign": {"agree": 3, "disagree": 0}, "on_each_pair's_order": {"agree": 2, "disagree": 0, "too_close_to_tell": 1}}, "PBE0-D3(BJ) against ωB97M-V": {"on_each_member's_sign": {"agree": 3, "disagree": 0}, "on_each_pair's_order": {"agree": 2, "disagree": 0, "too_close_to_tell": 1}, "mean_difference": -0.03, "mean_absolute_difference_as_percent_of_the_mean_size": 0.3, "mean_absolute_difference_in_changes_between_members_as_percent_of_their_mean_size": 46.7}, "r²SCAN-D4 against ωB97M-V": {"on_each_member's_sign": {"agree": 3, "disagree": 0}, "on_each_pair's_order": {"agree": 2, "disagree": 0, "too_close_to_tell": 1}, "mean_difference": 0.0233, "mean_absolute_difference_as_percent_of_the_mean_size": 0.3, "mean_absolute_difference_in_changes_between_members_as_percent_of_their_mean_size": 53.3}, "B2GP-PLYP-D3(BJ) against ωB97M-V": {"on_each_member's_sign": {"agree": 3, "disagree": 0}, "on_each_pair's_order": {"agree": 2, "disagree": 0, "too_close_to_tell": 1}, "mean_difference": 0.0333, "mean_absolute_difference_as_percent_of_the_mean_size": 0.3, "mean_absolute_difference_in_changes_between_members_as_percent_of_their_mean_size": 20.0}, "CCSD(T) against ωB97M-V": {"on_each_member's_sign": {"agree": 3, "disagree": 0}, "on_each_pair's_order": {"agree": 2, "disagree": 0, "too_close_to_tell": 1}, "mean_difference": 0.05, "mean_absolute_difference_as_percent_of_the_mean_size": 0.4, "mean_absolute_difference_in_changes_between_members_as_percent_of_their_mean_size": 20.0}}}, {"quantity": "the threshold at 0 K of dissociative attachment, with the electron on what remains, in eV", "methods_and_checks": ["A threshold is the least energy that an electron has to bring for the parts at rest, with no barrier or resonance calculated, and a negative one means that the step gives out energy. Single points in PySCF, in a triple-zeta basis with diffuse functions (quadruple zeta for CCSD(T)), on ωB97X-D3(BJ) structures, with a shared spin–orbit shift and, unless the value is vertical, zero-point energy. A member may never have been made. Each ion has the lowest form that any start reached. Other isomers weren't searched for, and may lie lower. Thresholds of attachment aren't checked against measurements."], "members": [{"member": "e⁻ + ZrCl2 → ZrCl⁻ + Cl", "note": "In the reference determinant of B2GP-PLYP-D3(BJ), ZrCl⁻ is a mixture of spins (⟨S²⟩ is 2.22, against 2.00 for a pure triplet), which makes B2GP-PLYP-D3(BJ) less sure.", "ωB97M-V": 4.23, "PBE0-D3(BJ)": 4.32, "r²SCAN-D4": 4.39, "B2GP-PLYP-D3(BJ)": 4.37, "CCSD(T)": 4.15}, {"member": "e⁻ + ZrCl2(OH) → ZrCl(OH)⁻ + Cl", "ωB97M-V": 4.3, "PBE0-D3(BJ)": 4.46, "r²SCAN-D4": 4.52, "B2GP-PLYP-D3(BJ)": 4.36, "CCSD(T)": 4.22}, {"member": "e⁻ + ZrCl2(OH)2 → ZrCl(OH)2⁻ + Cl", "ωB97M-V": 4.45, "PBE0-D3(BJ)": 4.48, "r²SCAN-D4": 4.58, "B2GP-PLYP-D3(BJ)": 4.45, "CCSD(T)": 4.32}], "agreement": {"margin": 0.05, "all methods": {"on_each_member's_sign": {"agree": 3, "disagree": 0}, "on_each_pair's_order": {"agree": 1, "disagree": 0, "too_close_to_tell": 2}}, "PBE0-D3(BJ) against ωB97M-V": {"on_each_member's_sign": {"agree": 3, "disagree": 0}, "on_each_pair's_order": {"agree": 2, "disagree": 0, "too_close_to_tell": 1}, "mean_difference": 0.0933, "mean_absolute_difference_as_percent_of_the_mean_size": 2.2, "mean_absolute_difference_in_changes_between_members_as_percent_of_their_mean_size": 59.1}, "r²SCAN-D4 against ωB97M-V": {"on_each_member's_sign": {"agree": 3, "disagree": 0}, "on_each_pair's_order": {"agree": 3, "disagree": 0}, "mean_difference": 0.17, "mean_absolute_difference_as_percent_of_the_mean_size": 3.9, "mean_absolute_difference_in_changes_between_members_as_percent_of_their_mean_size": 40.9}, "B2GP-PLYP-D3(BJ) against ωB97M-V": {"on_each_member's_sign": {"agree": 3, "disagree": 0}, "on_each_pair's_order": {"agree": 2, "disagree": 0, "too_close_to_tell": 1}, "mean_difference": 0.0667, "mean_absolute_difference_as_percent_of_the_mean_size": 1.5, "mean_absolute_difference_in_changes_between_members_as_percent_of_their_mean_size": 63.6}, "CCSD(T) against ωB97M-V": {"on_each_member's_sign": {"agree": 3, "disagree": 0}, "on_each_pair's_order": {"agree": 3, "disagree": 0}, "mean_difference": -0.0967, "mean_absolute_difference_as_percent_of_the_mean_size": 2.2, "mean_absolute_difference_in_changes_between_members_as_percent_of_their_mean_size": 22.7}}}]}